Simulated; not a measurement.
{"formula": "Rb2CdSnBr6", "space_group": "R-3", "property": "spin–orbit splittings at the band edges", "method": {"name": "r²SCAN with spin–orbit coupling", "program": "dft", "known_error": "In our tests on 11 semiconductors with no atom heavier than tellurium, r²SCAN's split-off energies were typically 5% under the measured ones (in Carrier and Wei, arXiv:cond-mat/0403409), while its gaps are usually too narrow, and its spin splittings have had only one test against measurement (Sakano et al., arXiv:1205.3005)."}, "notes": ["The bands, and so the gap, were made self-consistent with spin–orbit coupling, with no atom moved.", "The crystal has an inversion, which with time reversal keeps every level twofold, so no band's spins are split.", "Coordinates of k are in the reciprocal axes of the conventional cell.", "The remaining notes are on the crystal's structure and ground state.", "The gap of a halide in r²SCAN+rVV10 is typically 25 to 35% too narrow, by our tests."], "structure": {"cell": {"a": 7.987, "c": 18.661}, "sites": [["Rb", "6c", 0, 0, 0.2458], ["Cd", "3a", 0, 0, 0], ["Sn", "3b", 0, 0, 0.5], ["Br", "18f", 0.0128, 0.4349, 0.7492]], "relaxed_in": "r²SCAN+rVV10", "starting_structure": "a calculated one from the Alexandria database"}, "values": {"r²SCAN_gap_without_the_coupling_eV": 1.89, "r²SCAN_gap_with_the_coupling_eV": 1.86, "valence_top_at": "zone-boundary point k = (0, 0.5, 1)", "conduction_bottom_at": "zone-boundary point k = (0.5, 0, 0.5)", "valence_spin_splitting_meV": 0, "valence_spin_splitting_coefficient_α_eV_Å": 0, "conduction_spin_splitting_meV": 0, "conduction_spin_splitting_coefficient_α_eV_Å": 0}, "ground_state": {"method": "r²SCAN+rVV10", "program": "dft", "energy_above_hull_meV_per_atom": 39, "magnetic_order": "none"}, "notes_on_the_results": {"notes": ["Without the coupling, neither edge is a threefold level that lies clear of the other bands, so no split-off energy is given."]}, "run_times": {"this_property": ["r²SCAN single point, 2 runs (10 atoms): 11 s (3×3×3 k-mesh) and 18 s (5×5×5 k-mesh) on 4 vCPUs (AMD EPYC).", "r²SCAN single point with band energies, 2 runs (10 atoms, 3×3×3 k-mesh): 18 s (bands at 45 k-points) and 22 s (bands at 48 k-points) on 4 vCPUs (AMD EPYC).", "r²SCAN+SOC single point with band energies (10 atoms, 3×3×3 k-mesh, with a search for the band edges over many further k-points): 5 s on 16 vCPUs (AMD EPYC).", "Together these used 5.9 vCPU-minutes."]}}